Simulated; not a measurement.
{"formula": "Rb2AgNbS4", "space_group": "Fddd", "property": "point defect", "of": {"defect": "W on Nb's site"}, "method": {"name": "HSE06 supercell at one k-point, with the atoms held where r²SCAN+rVV10 left them after a search in PBEsol, and corrected for its size", "program": "VASP 6.6.1, with our DFT code for the band gap and the permittivities, and pydefect 0.10.1 for the correction"}, "notes": ["Charges from +1 to −1 were calculated, in a supercell of 48 atoms whose images lie 11.1 Å apart. There, at one mean-value k-point, away from Γ, VASP relaxed ten defect structures with PBEsol, and then, with r²SCAN+rVV10, the best at each charge that the defect held. A relaxation stops, often at its first step in the second functional, once it is predicted to gain under 4 meV more in the first or 8 meV in the second, and that gain is counted. One that runs out of steps may have up to 50 meV left. The size correction (after Kumagai and Oba) uses a static permittivity of 5.6 to 7.9 by axis.", "Where W has a partly filled d or f shell, its levels are less sure, since its structures and spins come from semilocal functionals, and a hybrid too can misplace such a shell.", "Each charge's spin was chosen at a k-point that splits degenerate levels, and in PBEsol unless another came close there, so a higher one may be the true one. Only the nearest neighbours are listed, so longer bonds may be left out.", "Spin–orbit coupling is left out, though it is strong in the 5d shell of W, so any level or spin that involves that shell is less sure.", "The remaining notes are on the crystal's structure and ground state.", "r²SCAN+rVV10 puts Cu's and Ag's filled d levels too high, so such a compound's gap is typically 0.6 to 1.1 eV too narrow, and can close."], "caution": "Some of these results are doubtful; see the notes after them.", "values": {"host_band_gap_eV": 3.13, "stable_charges": [1, 0, -1], "transition_levels": [{"charges": "+1/0", "above_valence_band_eV": 1.82, "below_conduction_band_eV": 1.31}, {"charges": "0/-1", "above_valence_band_eV": 3.06, "below_conduction_band_eV": 0.07}]}, "structure": {"origin_choice": 2, "cell": {"a": 5.906, "b": 13.459, "c": 23.266}, "sites": [["Rb", "16g", 0.125, 0.125, 0.4443], ["Ag", "8a", 0.125, 0.125, 0.125], ["Nb", "8b", 0.125, 0.125, 0.625], ["S", "32h", 0.0917, 0.2737, 0.9322]], "relaxed_in": "r²SCAN+rVV10", "starting_structure": "a measured one from the Crystallography Open Database"}, "ground_state": {"method": "r²SCAN+rVV10", "program": "our DFT code", "energy_above_hull_meV_per_atom": 0, "magnetic_order": "none"}, "notes_on_the_results": {"notes": ["VASP then ran HSE06 on three of the defect's structures and on the perfect cell, with the atoms held. Those are the states that were stable in r²SCAN or might become so, with any other spin that lay lowest in PBEsol but that neither of the two could hold, and the hybrid hasn't tested any other charge. The valence-band top is the perfect cell's highest level, moved by r²SCAN's step from its k-point to the true top, and the gap of 3.1 eV is HSE06's by our DFT code.", "As the Fermi level rises through the gap, the defect's charge goes from +1 to 0, then −1. (+1/0) lies 1.82 eV above the valence-band top and 1.31 eV below the conduction-band bottom. (0/−1) lies 3.06 eV above the valence-band top and 0.07 eV below the conduction-band bottom.", "Counting from the valence-band top, the study from r²SCAN+rVV10's energies, in the same gap, has (+1/0) at 1.84 eV; (0/−1) at 2.88 eV.", "At a charge of +1, it has 4 S at 2.22 Å, where Nb had 4 S at 2.29 Å. At a charge of 0, with one unpaired electron and 87% of the atoms' spin on one W, it has 4 S at 2.26 Å, where Nb had 4 S at 2.29 Å. At a charge of −1, with two unpaired electrons and 84% of the atoms' spin on one W, it has 4 S at 2.29 Å, where Nb had 4 S at 2.29 Å.", "The level (0/−1) lies so near the conduction-band bottom that the charge −1 may not be stable. In the study in r²SCAN, the last electron at a charge of −1 is bound hardly more deeply, if at all, than one that traps itself in the perfect crystal, which gains 0.17 eV with its self-interaction avoided. So it may belong or pass to the host, and that charge may not be stable. HSE06 often makes so wide a gap too narrow, by a few tenths of an eV or, in the widest, by over 2 eV, so levels may lie further from one edge or both than is given, and one just inside the true gap may be missed."], "on_the_method": {"known_error": "Twenty donors' levels were 0.13 eV from measured ones on average, but the eight deeper than 0.1 eV were 0.3 off and the worst 1.2."}}, "run_times": {"this_property": ["Our DFT code, r²SCAN single point, 2 runs (16 atoms): 11 s (20 k-points) and 24 s (120 k-points) on 4 vCPUs (AMD EPYC).", "Our DFT code, r²SCAN single point with band energies (16 atoms, 20 k-points, bands at 64 k-points): 11 s on 16 vCPUs (AMD EPYC).", "Our DFT code, r²SCAN single point with band energies (16 atoms, 20 k-points, bands at 20 k-points): 22 s on 4 vCPUs (AMD EPYC).", "Our DFT code, HSE06 single point with band energies (16 atoms, 24 k-points, bands at 2 k-points): 3.4 min on 16 vCPUs (AMD EPYC).", "Our DFT code, r²SCAN single point with band energies (16 atoms, 75 k-points, bands at 4 k-points): 19 s on 4 vCPUs (AMD EPYC).", "Our DFT code, r²SCAN DFPT Γ-point phonons, permittivity and Born charges with their ground state (16 atoms, 40 k-points, further k-points of its own for the field's response): 55 s on 16 vCPUs (AMD EPYC).", "pydefect, finite-size charge corrections, 12 runs: 2 to 4 s each on 4 vCPUs, summing to 32 s.", "Its runs, timed or not, include those on the perfect crystal, and the semilocal search for the defect's structures."]}}